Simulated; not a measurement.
{"formula": "Ca6PuO8", "space_group": "Fm-3m", "property": "relaxed structure and formation energy", "method": {"name": "r²SCAN", "program": "dft", "known_error": "On compounds of Pa to Cm in our tests, with or without rVV10, it missed over 50 measured formation enthalpies by 0.07 to 0.08 eV per atom and 147 volumes by 2.2% on average."}, "notes": ["A learned potential took the relaxation's first steps, and DFT finished it. No distortion of lower symmetry was looked for, except any that an order of spins or orbitals brings, so the crystal may be unstable against one.", "The values with spin–orbit coupling rest on a further run, with no atom moved and the spins started along c. All the others leave it out. With Pa to Cm we haven't tested the coupling's effect on the formation energy against measurement, and it can differ much between functionals and between programs.", "The hull is built from a list of measured and predicted phases of these elements, in the same method. Most of those were relaxed by a learned potential and then loosely by DFT, which in a few left the potential's cell as it was.", "In our tests the cohesive energies of Th to Cm missed by up to 1 eV per atom.", "The density takes Pu's mass number as 244.", "A label such as O1 counts that element's sites, in the structure's order.", "The formation energy is relative to fcc Ca, distorted δ-Pu (not its usual form, antiferromagnetic in r²SCAN, unlike the real metal) and O₂ molecules.", "Our list of phases has no other structure of this formula, so none was compared.", "A partly filled 5f shell has several states in r²SCAN, and a calculation can end in one that is up to 0.1 eV per atom above the lowest, with another gap and another ranking of the magnetic orders.", "The moments on plutonium are the spins alone, without the orbital moment, which opposes the spin and is usually as large or larger. The real moments on plutonium, and their order, may be quite different, or they may vanish.", "Plutonium has no stable isotope, so this crystal is radioactive.", "With spin–orbit coupling a gap in r²SCAN is usually too narrow, so it needn't be nearer the real one than the gap without.", "r²SCAN can choose the wrong magnetic order, or give one to a crystal that really has none."], "caution": "Some of these results are doubtful; see the notes after them.", "structure": {"cell": {"a": 9.648}, "sites": [["Ca", "24d", 0, 0.25, 0.25], ["Pu", "4a", 0, 0, 0], ["O", "8c", 0.25, 0.25, 0.25], ["O", "24e", 0.2286, 0, 0]], "relaxed_in": "r²SCAN", "before_relaxation": {"source": "a calculated one from the Alexandria database", "space_group": "Fm-3m", "cell": {"a": 9.726}, "sites": [["Ca", "24d", 0, 0.25, 0.25], ["Pu", "4a", 0, 0, 0], ["O", "8c", 0.25, 0.25, 0.25], ["O", "24e", 0.2279, 0, 0]]}}, "values": {"formation_energy_eV_per_atom": -3.215, "energy_above_hull_meV_per_atom": 76, "cohesive_energy_eV_per_atom": 5.78, "band_gap_eV": 1.14, "gap_is_direct": false, "least_direct_gap_eV": 1.17, "density_g_per_cm3": 4.53, "volume_Å3_per_atom": 14.97, "magnetic_order": "ferromagnetic", "kind_of_order_is_decided_in_this_method": false, "net_moment_μB_per_formula_unit": 4.0, "formation_energy_with_spin_orbit_eV_per_atom": -3.225, "band_gap_with_spin_orbit_eV": 0.89, "dimensions_of_bonding": 3, "is_polar": false, "nearest_neighbours_Å": {"Pu–O": 2.21, "Ca–O": 2.41}, "neighbours": {"Ca": "6 O (2 at 2.41 and 4 at 2.42 Å) [CaO₆ octahedron, angles 80 to 100°]", "Pu": "6 O at 2.21 Å [PuO₆ octahedron]", "O1": "6 Ca at 2.41 Å", "O2": "1 Pu at 2.21 Å and 4 Ca at 2.42 Å"}, "shortest_distances_of_other_pairs_Å": {"Ca–Ca": 3.41, "Ca–Pu": 3.41}, "lowest_mixture_of_other_formulas": [{"formula": "CaO", "space_group": "Fm-3m", "share_of_atoms": 0.8, "formation_energy_eV_per_atom": -3.219, "structure_is_from": "the Materials Project"}, {"formula": "PuO2", "space_group": "Fm-3m", "share_of_atoms": 0.2, "formation_energy_eV_per_atom": -3.581, "structure_is_from": "the Materials Project"}], "energy_above_that_mixture_meV_per_atom": 76}, "notes_on_the_results": {"notes": ["The lowest orders that were compared lie within 1 meV per magnetic atom of each other, so in this method the crystal would order only below about 10 K, if at all, unless other pairs of spins couple more strongly.", "Through its 6 O, Ca shares edges with 8 Ca and 2 Pu, and corners with 6 Ca (Ca–O–Ca 170 to 180°). Through its 6 O, Pu shares edges with 12 Ca.", "The magnetic order is undecided, since the lowest states are too close to rank with confidence.", "The gap depends on the order: in r²SCAN and on the same k-points, another state, with opposed spins and no net moment, has a gap that is 0.15 eV wider.", "The band gap is indirect, from Γ to L. Both edges of the gap belong to the majority spin. The least direct gap within one spin lies at L. r²SCAN puts the filled 5f levels of plutonium too high and the empty ones too low, so the real gap may be much wider than r²SCAN's, as it was by 1.5 to 2 eV in our tests of three dioxides."]}, "run_times": {"relaxation_and_ground_state": ["The learned potential PET-OMat, first guess at the structure, which DFT may not use (15 atoms): 6 s on 4 vCPUs (AMD EPYC).", "r²SCAN single point, 6 runs (spin-polarised): from 11 s (15 atoms, 3×3×3 k-mesh, light settings) to 39 s (15 atoms, 6×6×6 k-mesh) on 4 vCPUs (Intel Xeon), summing to 2.8 min.", "r²SCAN single point (30 atoms, 108 k-points, spin-polarised): 34 s on 16 vCPUs (Intel Xeon).", "r²SCAN relaxation (15 atoms, 4×4×4 k-mesh, spin-polarised, 5 steps): 79 s on 4 vCPUs (Intel Xeon).", "r²SCAN single point with band energies (15 atoms, 6×6×6 k-mesh, bands at 21 k-points, spin-polarised): 13 s on 16 vCPUs (Intel Xeon).", "r²SCAN single point with band energies, 2 runs (15 atoms, spin-polarised): 20 s (3×3×3 k-mesh, bands at 11 k-points) and 40 s (6×6×6 k-mesh, bands at 5 k-points) on 4 vCPUs (Intel Xeon).", "r²SCAN+SOC single point with band energies, 2 runs (15 atoms, 3×3×3 k-mesh): 1.8 min (bands at 11 k-points) and 2.0 min (with a search for the band edges over many further k-points) on 16 vCPUs (Intel Xeon).", "Together these used 93 vCPU-minutes."]}}